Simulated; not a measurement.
{"formula": "Nb2MnB2", "space_group": "Immm", "property": "magnetic ground state among collinear orders", "method": {"name": "r²SCAN", "program": "dft", "known_error": "On metals of V to Ni other than oxides and halides in our tests, it told rightly whether a magnet has a net moment or is an antiferromagnet in 82 of 96, made strong magnets' net moments 14% too large on average, and gave moments to 13 of 22 that have no magnetic order. Its competing phases and elements may have used any of our builds. Put on one zero, their energies agreed within 0.13 meV per atom in nine of ten, but about one magnetic run in fifty ended in another state."}, "notes": ["The moments are spins alone, and a site's is that within a sphere whose radius is about 0.4 of its atom's shortest bond.", "Plain r²SCAN's moments in the antiferromagnetic metals that we tested were about right where the measured ones are large, but 1 to 2 μB too high where those are about 2 μB or less. Plain r²SCAN also gives moments, small or large, to many metals that have no magnetic order."], "caution": "Some of these results are doubtful; see the notes after them.", "structure": {"cell": {"a": 3.29, "b": 4.797, "c": 7.334}, "sites": [["Nb", "4i", 0, 0, 0.2931], ["Mn", "2b", 0, 0.5, 0.5], ["B", "4g", 0, 0.3091, 0]], "relaxed_in": "r²SCAN", "starting_structure": "a calculated one from the Alexandria database"}, "values": {"magnetic_order": "antiferromagnetic", "kind_of_order_is_decided_in_this_method": true, "net_moment_μB_per_formula_unit": 0.0, "site_moments_μB": {"Nb": [0.12, -0.12], "Mn": [2.5, -2.5], "B": [0.05, -0.05]}, "list_of_orders": [{"order": "the ground state's order (spins opposed in none of the Mn–Mn pairs at 3.24 Å, all at 4.66 Å and none at 4.80 Å)", "energy_meV_per_magnetic_atom": -47}, {"order": "parallel spins (1.8 μB on Mn)", "energy_meV_per_magnetic_atom": 0}, {"order": "spins opposed in none of the Mn–Mn pairs at 3.24 Å, half at 4.66 Å and all at 4.80 Å (1.9 μB on Mn)", "energy_meV_per_magnetic_atom": 4.3}, {"order": "spins opposed in half of the Mn–Mn pairs at 3.24 Å, 3/4 at 4.66 Å and none at 4.80 Å", "energy_meV_per_magnetic_atom": 11.6}, {"order": "spins opposed in all of the Mn–Mn pairs at 3.24 Å, half at 4.66 Å and none at 4.80 Å (1.9 μB on Mn)", "energy_meV_per_magnetic_atom": 93}]}, "ground_state": {"method": "r²SCAN", "program": "dft", "energy_above_hull_meV_per_atom": 57}, "notes_on_the_results": {"notes": ["By their coarse meshes of k-points, the list's energies can be several meV off.", "Another structure of this formula, one built by analogy in space group P4/mbm, lies 12 meV per atom below the crystal.", "Spins are parallel out to 3.29 Å, and opposed in all of the Mn–Mn pairs at 4.68 Å and in none at 4.80 Å. The spins form alternating (001) layers, 3.7 Å apart.", "This is the lowest state found from 13 collinear starts. The list's distances and energies, per Mn, are from rougher runs with fewer k-points, on the structure relaxed from parallel spins. With the two compared states relaxed and with the full k-points, this state lies 77 meV per Mn below parallel spins. The list leaves out further states, from +51 up."]}}